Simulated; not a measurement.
{"formula": "Y2MgPd4Ga3", "space_group": "P-4m2", "property": "plasma frequency and Fermi velocity", "method": {"name": "r²SCAN", "program": "The DFT code and BoltzTraP2 26.3.1", "known_error": "In our tests on 28 metals, its plasma frequencies missed the measured ones by 13% in the median and were mostly too high, most of all in the magnets Fe and FeSn, at 1.7 and 2.6 times the measured."}, "notes": ["BoltzTraP2 interpolated the bands from 693 irreducible k-points. The sums over the Fermi surface are at 300 K, without spin–orbit coupling. The plasma frequency is Drude's, unscreened. All electrons are taken to have one mean free path λ, which isn't calculated. Correlations that make electrons heavier are left out."], "structure": {"cell": {"a": 4.048, "c": 11.338}, "sites": [["Y", "2g", 0, 0.5, 0.2554], ["Mg", "1a", 0, 0, 0], ["Pd", "1c", 0.5, 0.5, 0.5], ["Pd", "1d", 0, 0, 0.5], ["Pd", "2g", 0, 0.5, 0.8506], ["Ga", "1b", 0.5, 0.5, 0], ["Ga", "2g", 0, 0.5, 0.6316]], "relaxed_in": "r²SCAN", "starting_structure": "a calculated one from the Alexandria database"}, "values": {"plasma_frequency_eV": 4.48, "rms_fermi_velocity_1e5_m_per_s": 5.39, "resistivity_times_mean_free_path_1e-16_ohm_m2": 13.7, "lowest_plasma_frequency_eV": 4.17, "highest_plasma_frequency_eV": 4.64, "resistivity_times_mean_free_path_along_best_axis_1e-16_ohm_m2": 12.3, "resistivity_times_mean_free_path_along_worst_axis_1e-16_ohm_m2": 17.7}, "ground_state": {"method": "r²SCAN", "program": "dft", "energy_above_hull_meV_per_atom": 48, "magnetic_order": "none"}, "notes_on_the_results": {"notes": ["The plasma frequency is 4.64 eV in the ab plane and 4.17 along c, with a root mean square of 4.48. On their own k-mesh, these sums have 0.49 states per eV and atom at the Fermi level.", "The resistivity times λ is 12.3 × 10⁻¹⁶ Ω m² in the ab plane and 17.7 along c, with a harmonic mean of 13.7."]}, "run_times": {"this_property": ["r²SCAN single point with band energies (10 atoms, 256 k-points, bands at 50 k-points): 31 s on 4 vCPUs (AMD EPYC).", "r²SCAN single point with band energies, 6 runs (10 atoms, 256 k-points): from 13 s (bands at 115 k-points) to 31 s (bands at 320 k-points) on 16 vCPUs, summing to 2.3 min.", "BoltzTraP2, band interpolation and Boltzmann transport, 4 runs (10 atoms, 9 bands): from 6 s (115 irreducible k-points) to 8 s (693 irreducible k-points) on 4 vCPUs (Intel Xeon), summing to 28 s.", "Together these used 41 vCPU-minutes."]}}